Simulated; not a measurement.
{"formula": "BiCdO2At", "space_group": "P2_1/m", "property": "electric field gradients and quadrupole couplings", "method": {"name": "r²SCAN+rVV10", "program": "dft", "known_error": "In our tests on 74 crystals, 83 quadrupole couplings of various elements lay typically 10% from the measured ones, and within 25% four times in five, though small ones can be far off."}, "notes": ["The gradients are for atoms at rest. Vzz is the tensor's principal value of largest size. A coupling is the size of eQVzz/h, for the isotope's tabulated quadrupole moment Q (Stone, IAEA, INDC(NDS)-0833, 2021, and for Bi arXiv:2503.19488). A site's number counts its element's sites in the structure's order. The gradients are calculated with harder PAW data than usual, which can change the gradients at elements other than Bi by about a tenth.", "Spin–orbit coupling is left out, which can move the gradients at and beside Bi and At. In our tests it moved some heavy elements' by next to nothing, and Bi's in Bi₂Se₃ by over half.", "The remaining notes are on the crystal's structure and ground state.", "Nearly all the compounds of At from which the hull is built are copies of like elements' compounds, so a missing competing phase is likelier than usual.", "Spin–orbit coupling, left out unless a result names it, is strong in At. In our r²SCAN tests it raised four astatides' formation energies by 0.2 eV per At atom, lowered KAtF₄'s by as much, and narrowed the astatides' gaps by up to 0.9 eV.", "The gap of an oxide of Zn, Cd, In or tetravalent Sn in r²SCAN+rVV10 is often half the real one.", "With spin–orbit coupling a gap in r²SCAN+rVV10 is usually too narrow, so it needn't be nearer the real one than the gap without."], "structure": {"cell": {"a": 7, "b": 4.24, "c": 7.7, "beta": 98.14}, "sites": [["Bi", "2e", 0.1625, 0.25, 0.3979], ["Cd", "2e", 0.1278, 0.25, 0.893], ["O", "2e", -0.0083, 0.25, 0.1428], ["O", "2e", 0.9618, 0.25, 0.5978], ["At", "2e", 0.5131, 0.25, 0.7822]], "relaxed_in": "r²SCAN+rVV10", "starting_structure": "a guess, made by putting other elements into another crystal's structure, with its cell estimated from like compounds, by learned potentials and a fit to DFT's volumes"}, "values": {"sites": {"Bi": {"Vzz_1e21_V_per_m2": -33.2, "asymmetry": 0.65, "Vzz_axis": "at 34° to its shortest bond (to O)", "isotope": "209Bi", "quadrupole_coupling_size_MHz": 339, "highest_NQR_line_MHz": 54.5}, "Cd": {"Vzz_1e21_V_per_m2": 9.49, "asymmetry": 0.22}, "O1": {"Vzz_1e21_V_per_m2": 3.79, "asymmetry": 0.48, "isotope": "17O", "quadrupole_coupling_size_MHz": 2.35, "highest_NQR_line_MHz": 0.675}, "O2": {"Vzz_1e21_V_per_m2": -2.89, "asymmetry": 0.13, "isotope": "17O", "quadrupole_coupling_size_MHz": 1.79, "highest_NQR_line_MHz": 0.535}, "At": {"Vzz_1e21_V_per_m2": 65.5, "asymmetry": 0.26}}}, "ground_state": {"method": "r²SCAN+rVV10", "program": "dft", "energy_above_hull_meV_per_atom": 7, "magnetic_order": "none"}, "notes_on_the_results": {"notes": ["By Löwdin's projections, Bi's p orbital along the axis of Vzz holds 0.69 electrons, and the two across it 0.58 each on average. These counts move charge from anions to cations, so they compare only between sites with like neighbours, and to about 0.03 electron. In our tests an imbalance of under 0.2 electron followed the gradient poorly."]}, "run_times": {"this_property": ["r²SCAN+rVV10 single point with electric field gradients (10 atoms, 180 k-points, 800 eV cutoff): 23 s on 16 vCPUs (Intel Xeon).", "r²SCAN+rVV10 single point (10 atoms, 180 k-points): 15 s on 16 vCPUs (Intel Xeon).", "Together these used 10 vCPU-minutes."]}}